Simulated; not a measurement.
{"formula": "HfMo2O8", "space_group": "C2/c", "property": "point defect", "of": {"defect": "interstitial Hf"}, "method": {"name": "HSE06 supercell at one k-point, with the atoms held where r²SCAN left them after a search in PBEsol, and corrected for its size", "program": "VASP 6.6.1, with our DFT code for the band gap and the permittivities, and pydefect 0.10.1 for the correction", "known_error": "This sort of defect wasn't checked systematically, but donors' levels deeper than 0.1 eV were 0.3 eV from measured ones on average, and anion vacancies' 0.5 eV."}, "notes": ["Charges from +4 to −2 were calculated, in a supercell of 88 atoms whose images lie 10.8 Å apart. There, at one mean-value k-point, away from Γ, VASP relaxed 22 defect structures with PBEsol, and then, with r²SCAN, the best at each charge that the defect held. A relaxation stops, often at its first step in the second functional, once it is predicted to gain under 4 meV more in the first or 8 meV in the second, and that gain is counted. One that runs out of steps may have up to 50 meV left. The size correction (after Kumagai and Oba) uses a static permittivity of 10.8 to 15.3 by axis.", "VASP then ran HSE06 on seven of the defect's structures and on the perfect cell, with the atoms held. Those are the states that were stable in r²SCAN or might become so, and the hybrid hasn't tested any other charge. The valence-band top is the perfect cell's highest level, moved by r²SCAN's step from its k-point to the true top, and the gap of 4.4 eV is HSE06's by our DFT code. These values leave out spin–orbit coupling, which hardly changes the ground state's gap.", "Only its likeliest places were calculated, so a lower one may have been missed.", "The remaining notes are on the crystal's structure and ground state.", "In a wide-gap oxide of Ti, V, Nb, Ta, Mo or W, the gap in r²SCAN is typically 0 to 15% below the measured edge of absorption, by our tests."], "caution": "Some of these results are doubtful; see the notes after them.", "values": {"stable_charges": null, "transition_levels": null}, "structure": {"cell": {"a": 11.453, "b": 7.882, "c": 7.444, "beta": 122.28}, "sites": [["Hf", "4e", 0, 0.0192, 0.25], ["Mo", "8f", 0.2179, 0.278, 0.7577], ["O", "8f", 0.0931, 0.1127, 0.58], ["O", "8f", 0.1333, 0.4629, 0.6639], ["O", "8f", 0.1451, 0.2034, 0.2873], ["O", "8f", 0.1534, 0.1644, 0.9381]], "relaxed_in": "r²SCAN", "starting_structure": "a calculated one from the Materials Project"}, "ground_state": {"method": "r²SCAN", "program": "our DFT code", "energy_above_hull_meV_per_atom": 0, "magnetic_order": "none"}, "notes_on_the_results": {"notes": ["Its levels in HSE06 aren't settled, since not every run finished soundly.", "Counting from the valence-band top, the study from r²SCAN's energies, in the same gap, has (+4/+3) at 2.70 eV; (+3/+2) at 2.74 eV; (+2/+1) at 3.22 eV; (+1/0) at 3.48 eV; (0/−1) at 3.90 eV; (−1/−2) at 4.13 eV.", "These further numbers aren't settled. By HSE06's own states, at +4, +2, +1, 0 and −2, (+4/+2) lies 1.80 eV below the conduction-band bottom, (+2/+1) lies 1.23 eV below the conduction-band bottom, (+1/0) lies 0.99 eV below the conduction-band bottom and (0/−2) lies 0.46 eV below the conduction-band bottom.", "Another form of this crystal is 3 meV per atom lower, so this one may be unstable to a distortion that this supercell can't hold."]}, "run_times": {"this_property": ["Our DFT code, r²SCAN single point (22 atoms, 36 k-points): 14 s on 4 vCPUs (AMD EPYC).", "Our DFT code, HSE06 single point with band energies (22 atoms, 3×3×3 k-mesh, bands at 3 k-points): 88 s on 16 vCPUs (AMD EPYC).", "Our DFT code, r²SCAN single point with band energies (22 atoms, 75 k-points, bands at 4 k-points): 17 s on 4 vCPUs (AMD EPYC).", "Our DFT code, r²SCAN DFPT Γ-point phonons, permittivity and Born charges with their ground state (22 atoms, 36 k-points, further k-points of its own for the field's response): 57 s on 16 vCPUs (AMD EPYC).", "pydefect, finite-size charge corrections, 28 runs: 2 to 5 s each on 4 vCPUs, summing to 74 s.", "Its runs, timed or not, include those on the perfect crystal, and the semilocal search for the defect's structures."]}}